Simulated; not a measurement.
{"material": "amorphous Ca₂Y₂O₅ on 4H-SiC", "family": "amorphous insulators on GaN and silicon carbide", "design": {"channel": "4H-SiC", "host": "Y", "guest": "Ca", "share": 0.5, "nitrogen": 0}, "what": "one periodic stack of amorphous Ca₂Y₂O₅ and 4H-SiC(0001), with two interfaces", "formula": "Ca22Y22C120H24O67Si120", "method": "Quenched from the melt with the learned potential PET-MAD, and partly relaxed in r²SCAN with the channel's inner planes held. The barriers use this stack's line-up, HSE06 edges for the channel, and dielectric-dependent PBE0 edges for the vibrating glass. The channel is two mirrored halves, whose backs are capped with hydrogen and face each other across a gap.", "check_against_measurements": {"summary": "Barriers for holes were compared with 18 photoemission values from three groups, mostly of simple oxides on GaN. A change of insulator within one group's values was 0.63 eV off, against 1.03 eV for predicting no change, but among the metal oxides alone it was hardly better than predicting no change. Barriers for electrons failed the same check (1.6 eV off, no better than no change), and oxynitrides, the interface's own dipole and the other properties are unchecked.", "properties": {"barrier for holes": {"bar": "missed, with an error in a change of 0.63 eV, where 0.5 was allowed and predicting no change gives 1.03", "least_change_taken_as_resolved": "0.65 eV"}}, "failed": {"barrier for electrons": "an error in a change of 1.63 eV, against a bar of 0.50 and 1.60 for predicting no change"}}, "known_limit": "Against 12 measured cases on GaN and SiC, ten of this method's conduction edges were within about 0.8 eV, as often high as low. MgO's was about 3 eV too low, and that of an oxide of Al and Ti 1.5 eV too high. So a change in the barrier for electrons between insulators was no better than predicting none.", "caveats": ["By our own rule, a cell is partly crystallised if its cations' strongest Bragg peak is over half a perfect crystal's. Glassy ones have 0.15 to 0.4 of it, and some lie between.", "The hybrid's gaps of these glasses can miss those of real films by about 2 eV either way. Silica's is 9.9 eV against a measured 8.9 (Afanas'ev and Stesmans, 2000), and MgO's barriers on GaN are 2.3 eV for holes and 0.1 for electrons, against a measured 1.2 and 2.8 (Supardan and colleagues, 2019)."], "quench_ps": 13.8, "partly_crystallised": false, "strongest_bragg_peak_of_the_cations": 0.433, "barriers_ev": {"electrons": -0.082, "holes": 2.274}, "r2scan_gap_at_one_k_point_ev": 0.589, "largest_force_left_ev_angstrom": 0.106, "structure_from_learned_potential": {"lattice_angstrom": [[9.228, 5.328, 0.0], [-9.228, 5.328, 0.0], [0.0, 0.0, 48.579]], "sites_fractional": [["Si", 0.9969, 0.5027, 0.5646], ["Si", 0.1656, 0.8366, 0.5675], ["Si", 0.0023, 0.0047, 0.5638], ["Si", 0.1657, 0.3358, 0.5638], ["Si", 0.3316, 0.668, 0.5663], ["Si", 0.334, 0.1718, 0.5652], ["Si", 0.501, 0.5042, 0.5661], ["Si", 0.6651, 0.8402, 0.5637], ["Si", 0.4974, 0.0033, 0.564], ["Si", 0.6693, 0.3386, 0.5655], ["Si", 0.8316, 0.6718, 0.5648], ["Si", 0.8345, 0.1687, 0.5531], ["C", 0.1655, 0.669, 0.5527], ["C", 0.3311, 0.0026, 0.552], ["C", 0.1673, 0.1703, 0.551], ["C", 0.333, 0.5027, 0.5521], ["C", 0.4967, 0.8355, 0.5515], ["C", 0.5025, 0.337, 0.5521], ["C", 0.6657, 0.6721, 0.5517], ["C", 0.8348, 0.0011, 0.5497], ["C", 0.6664, 0.1698, 0.5508], ["C", 0.8324, 0.5041, 0.5515], ["C", 0.0006, 0.8368, 0.552], ["C", 0.0008, 0.3384, 0.5501], ["Si", 0.1666, 0.6678, 0.5133], ["Si", 0.3319, 0.9996, 0.513], ["Si", 0.1676, 0.1673, 0.5124], ["Si", 0.3339, 0.5008, 0.513], ["Si", 0.4982, 0.8325, 0.5126], ["Si", 0.5006, 0.3344, 0.5131], ["Si", 0.666, 0.667, 0.5128], ["Si", 0.8336, 0.9987, 0.5109], ["Si", 0.6653, 0.1673, 0.5113], ["Si", 0.833, 0.5013, 0.5127], ["Si", 0.0008, 0.8337, 0.5129], ["Si", 0.0014, 0.3355, 0.511], ["C", 0.1667, 0.5, 0.4994], ["C", 0.3333, 0.8333, 0.4994], ["C", 0.1667, 1.0, 0.4994], ["C", 0.3333, 0.3333, 0.4994], ["C", 0.5, 0.6667, 0.4994], ["C", 0.5, 0.1667, 0.4994], ["C", 0.6667, 0.5, 0.4994], ["C", 0.8333, 0.8333, 0.4994], ["C", 0.6667, 1.0, 0.4994], ["C", 0.8333, 0.3333, 0.4994], ["C", 0.0, 0.6667, 0.4994], ["C", 0.0, 0.1667, 0.4994], ["Si", 0.1667, 0.5, 0.4605], ["Si", 0.3333, 0.8333, 0.4605], ["Si", 0.1667, 1.0, 0.4605], ["Si", 0.3333, 0.3333, 0.4605], ["Si", 0.5, 0.6667, 0.4605], ["Si", 0.5, 0.1667, 0.4605], ["Si", 0.6667, 0.5, 0.4605], ["Si", 0.8333, 0.8333, 0.4605], ["Si", 0.6667, 1.0, 0.4605], ["Si", 0.8333, 0.3333, 0.4605], ["Si", 0.0, 0.6667, 0.4605], ["Si", 0.0, 0.1667, 0.4605], ["C", 0.1667, 0.6667, 0.4475], ["C", 0.3333, 0.0, 0.4475], ["C", 0.1667, 0.1667, 0.4475], ["C", 0.3333, 0.5, 0.4475], ["C", 0.5, 0.8333, 0.4475], ["C", 0.5, 0.3333, 0.4475], ["C", 0.6667, 0.6667, 0.4475], ["C", 0.8333, 0.0, 0.4475], ["C", 0.6667, 0.1667, 0.4475], ["C", 0.8333, 0.5, 0.4475], ["C", 0.0, 0.8333, 0.4475], ["C", 0.0, 0.3333, 0.4475], ["Si", 0.1667, 0.6667, 0.4086], ["Si", 0.3333, 0.0, 0.4086], ["Si", 0.1667, 0.1667, 0.4086], ["Si", 0.3333, 0.5, 0.4086], ["Si", 0.5, 0.8333, 0.4086], ["Si", 0.5, 0.3333, 0.4086], ["Si", 0.6667, 0.6667, 0.4086], ["Si", 0.8333, 0.0, 0.4086], ["Si", 0.6667, 0.1667, 0.4086], ["Si", 0.8333, 0.5, 0.4086], ["Si", 0.0, 0.8333, 0.4086], ["Si", 0.0, 0.3333, 0.4086], ["C", 1.0, 0.5, 0.3958], ["C", 0.1667, 0.8333, 0.3958], ["C", 0.0, 0.0, 0.3958], ["C", 0.1667, 0.3333, 0.3958], ["C", 0.3333, 0.6667, 0.3958], ["C", 0.3333, 0.1667, 0.3958], ["C", 0.5, 0.5, 0.3958], ["C", 0.6667, 0.8333, 0.3958], ["C", 0.5, 1.0, 0.3958], ["C", 0.6667, 0.3333, 0.3958], ["C", 0.8333, 0.6667, 0.3958], ["C", 0.8333, 0.1667, 0.3958], ["Si", 1.0, 0.5, 0.3568], ["Si", 0.1667, 0.8333, 0.3568], ["Si", 0.0, 0.0, 0.3568], ["Si", 0.1667, 0.3333, 0.3568], ["Si", 0.3333, 0.6667, 0.3568], ["Si", 0.3333, 0.1667, 0.3568], ["Si", 0.5, 0.5, 0.3568], ["Si", 0.6667, 0.8333, 0.3568], ["Si", 0.5, 1.0, 0.3568], ["Si", 0.6667, 0.3333, 0.3568], ["Si", 0.8333, 0.6667, 0.3568], ["Si", 0.8333, 0.1667, 0.3568], ["C", 0.1667, 0.6667, 0.3438], ["C", 0.3333, 0.0, 0.3438], ["C", 0.1667, 0.1667, 0.3438], ["C", 0.3333, 0.5, 0.3438], ["C", 0.5, 0.8333, 0.3438], ["C", 0.5, 0.3333, 0.3438], ["C", 0.6667, 0.6667, 0.3438], ["C", 0.8333, 0.0, 0.3438], ["C", 0.6667, 0.1667, 0.3438], ["C", 0.8333, 0.5, 0.3438], ["C", 0.0, 0.8333, 0.3438], ["C", 0.0, 0.3333, 0.3438], ["H", 0.1667, 0.6667, 0.3218], ["H", 0.3333, 0.0, 0.3218], ["H", 0.1667, 0.1667, 0.3218], ["H", 0.3333, 0.5, 0.3218], ["H", 0.5, 0.8333, 0.3218], ["H", 0.5, 0.3333, 0.3218], ["H", 0.6667, 0.6667, 0.3218], ["H", 0.8333, 0.0, 0.3218], ["H", 0.6667, 0.1667, 0.3218], ["H", 0.8333, 0.5, 0.3218], ["H", 0.0, 0.8333, 0.3218], ["H", 0.0, 0.3333, 0.3218], ["Si", 0.9971, 0.4986, 0.9985], ["Si", 0.1746, 0.834, 0.9987], ["Si", 0.0028, 0.9985, 0.999], ["Si", 0.1662, 0.3381, 0.999], ["Si", 0.3311, 0.6649, 0.0003], ["Si", 0.331, 0.1675, 0.9996], ["Si", 0.4973, 0.4989, 0.9993], ["Si", 0.6612, 0.83, 0.9991], ["Si", 0.5013, 0.0075, 0.9996], ["Si", 0.6641, 0.3329, 1.0], ["Si", 0.8383, 0.6718, 0.0001], ["Si", 0.8346, 0.1615, 0.9991], ["C", 0.1643, 0.6637, 0.0126], ["C", 0.3346, 0.003, 0.0129], ["C", 0.1651, 0.1692, 0.0121], ["C", 0.3331, 0.5004, 0.013], ["C", 0.4979, 0.8359, 0.0122], ["C", 0.4983, 0.3328, 0.0128], ["C", 0.6666, 0.6665, 0.0123], ["C", 0.8326, 0.9948, 0.0122], ["C", 0.6697, 0.1685, 0.0125], ["C", 0.8323, 0.5007, 0.0122], ["C", 0.006, 0.8351, 0.0125], ["C", 0.9981, 0.3328, 0.0122], ["Si", 0.1658, 0.6659, 0.0515], ["Si", 0.3335, 0.0004, 0.0516], ["Si", 0.1662, 0.1672, 0.0514], ["Si", 0.3331, 0.4998, 0.0518], ["Si", 0.4997, 0.834, 0.0515], ["Si", 0.4996, 0.3332, 0.0517], ["Si", 0.6667, 0.6668, 0.0515], ["Si", 0.8333, 0.9988, 0.0514], ["Si", 0.6672, 0.1669, 0.0516], ["Si", 0.8333, 0.5001, 0.0515], ["Si", 0.0013, 0.8338, 0.0515], ["Si", 0.9997, 0.3334, 0.0513], ["C", 0.1667, 0.5, 0.0647], ["C", 0.3333, 0.8333, 0.0647], ["C", 0.1667, 1.0, 0.0647], ["C", 0.3333, 0.3333, 0.0647], ["C", 0.5, 0.6667, 0.0647], ["C", 0.5, 0.1667, 0.0647], ["C", 0.6667, 0.5, 0.0647], ["C", 0.8333, 0.8333, 0.0647], ["C", 0.6667, 1.0, 0.0647], ["C", 0.8333, 0.3333, 0.0647], ["C", 0.0, 0.6667, 0.0647], ["C", 0.0, 0.1667, 0.0647], ["Si", 0.1667, 0.5, 0.1037], ["Si", 0.3333, 0.8333, 0.1037], ["Si", 0.1667, 1.0, 0.1037], ["Si", 0.3333, 0.3333, 0.1037], ["Si", 0.5, 0.6667, 0.1037], ["Si", 0.5, 0.1667, 0.1037], ["Si", 0.6667, 0.5, 0.1037], ["Si", 0.8333, 0.8333, 0.1037], ["Si", 0.6667, 1.0, 0.1037], ["Si", 0.8333, 0.3333, 0.1037], ["Si", 0.0, 0.6667, 0.1037], ["Si", 0.0, 0.1667, 0.1037], ["C", 0.1667, 0.6667, 0.1166], ["C", 0.3333, 0.0, 0.1166], ["C", 0.1667, 0.1667, 0.1166], ["C", 0.3333, 0.5, 0.1166], ["C", 0.5, 0.8333, 0.1166], ["C", 0.5, 0.3333, 0.1166], ["C", 0.6667, 0.6667, 0.1166], ["C", 0.8333, 0.0, 0.1166], ["C", 0.6667, 0.1667, 0.1166], ["C", 0.8333, 0.5, 0.1166], ["C", 0.0, 0.8333, 0.1166], ["C", 0.0, 0.3333, 0.1166], ["Si", 0.1667, 0.6667, 0.1555], ["Si", 0.3333, 0.0, 0.1555], ["Si", 0.1667, 0.1667, 0.1555], ["Si", 0.3333, 0.5, 0.1555], ["Si", 0.5, 0.8333, 0.1555], ["Si", 0.5, 0.3333, 0.1555], ["Si", 0.6667, 0.6667, 0.1555], ["Si", 0.8333, 0.0, 0.1555], ["Si", 0.6667, 0.1667, 0.1555], ["Si", 0.8333, 0.5, 0.1555], ["Si", 0.0, 0.8333, 0.1555], ["Si", 0.0, 0.3333, 0.1555], ["C", 1.0, 0.5, 0.1683], ["C", 0.1667, 0.8333, 0.1683], ["C", 0.0, 0.0, 0.1683], ["C", 0.1667, 0.3333, 0.1683], ["C", 0.3333, 0.6667, 0.1683], ["C", 0.3333, 0.1667, 0.1683], ["C", 0.5, 0.5, 0.1683], ["C", 0.6667, 0.8333, 0.1683], ["C", 0.5, 1.0, 0.1683], ["C", 0.6667, 0.3333, 0.1683], ["C", 0.8333, 0.6667, 0.1683], ["C", 0.8333, 0.1667, 0.1683], ["Si", 1.0, 0.5, 0.2073], ["Si", 0.1667, 0.8333, 0.2073], ["Si", 0.0, 0.0, 0.2073], ["Si", 0.1667, 0.3333, 0.2073], ["Si", 0.3333, 0.6667, 0.2073], ["Si", 0.3333, 0.1667, 0.2073], ["Si", 0.5, 0.5, 0.2073], ["Si", 0.6667, 0.8333, 0.2073], ["Si", 0.5, 1.0, 0.2073], ["Si", 0.6667, 0.3333, 0.2073], ["Si", 0.8333, 0.6667, 0.2073], ["Si", 0.8333, 0.1667, 0.2073], ["C", 0.1667, 0.6667, 0.2203], ["C", 0.3333, 0.0, 0.2203], ["C", 0.1667, 0.1667, 0.2203], ["C", 0.3333, 0.5, 0.2203], ["C", 0.5, 0.8333, 0.2203], ["C", 0.5, 0.3333, 0.2203], ["C", 0.6667, 0.6667, 0.2203], ["C", 0.8333, 0.0, 0.2203], ["C", 0.6667, 0.1667, 0.2203], ["C", 0.8333, 0.5, 0.2203], ["C", 0.0, 0.8333, 0.2203], ["C", 0.0, 0.3333, 0.2203], ["H", 0.1667, 0.6667, 0.2423], ["H", 0.3333, 0.0, 0.2423], ["H", 0.1667, 0.1667, 0.2423], ["H", 0.3333, 0.5, 0.2423], ["H", 0.5, 0.8333, 0.2423], ["H", 0.5, 0.3333, 0.2423], ["H", 0.6667, 0.6667, 0.2423], ["H", 0.8333, 0.0, 0.2423], ["H", 0.6667, 0.1667, 0.2423], ["H", 0.8333, 0.5, 0.2423], ["H", 0.0, 0.8333, 0.2423], ["H", 0.0, 0.3333, 0.2423], ["O", 0.6568, 0.331, 0.9659], ["O", 0.4824, 0.5522, 0.8597], ["O", 0.7818, 0.3216, 0.702], ["Ca", 0.0263, 0.5218, 0.6954], ["Y", 0.5044, 0.8661, 0.6271], ["Y", 0.1498, 0.8363, 0.6465], ["O", 0.8868, 0.7261, 0.6524], ["O", 0.1033, 0.8735, 0.8535], ["Ca", 0.5547, 0.7435, 0.887], ["Ca", 0.4892, 0.173, 0.6301], ["Y", 0.8422, 0.526, 0.6295], ["O", 0.9536, 0.3101, 0.6466], ["O", 0.1679, 0.3539, 0.9651], ["O", 0.1128, 0.8899, 0.7034], ["O", 0.5062, 0.5094, 0.599], ["O", 0.4524, 0.2357, 0.8521], ["O", 0.0001, 0.3234, 0.9075], ["O", 0.3329, 0.6703, 0.6001], ["O", 0.6141, 0.8091, 0.7805], ["Ca", 0.3655, 0.997, 0.7009], ["Ca", 0.7132, 0.6709, 0.7653], ["O", 0.6927, 0.6484, 0.9057], ["O", 0.6836, 0.3296, 0.5989], ["Ca", 0.7928, 0.396, 0.7519], ["Ca", 0.9814, 0.9297, 0.8191], ["Ca", 0.8037, 0.2013, 0.6132], ["O", 0.5126, 0.0237, 0.597], ["O", 0.4962, 0.4964, 0.9659], ["O", 0.0031, 0.9865, 0.9036], ["O", 0.8358, 0.1459, 0.9658], ["O", 0.0157, 0.6595, 0.8995], ["Y", 0.1633, 0.5146, 0.9366], ["Ca", 0.5663, 0.0699, 0.8706], ["Y", 0.4588, 0.1595, 0.934], ["Ca", 0.595, 0.4258, 0.8222], ["O", 0.1425, 0.3303, 0.5968], ["O", 0.0524, 0.2353, 0.7044], ["O", 0.4449, 0.8903, 0.73], ["Y", 0.1622, 0.1794, 0.6265], ["Y", 0.8835, 0.746, 0.8763], ["Ca", 0.0214, 0.7539, 0.7429], ["Y", 0.2366, 0.0909, 0.8738], ["O", 0.6412, 0.8223, 0.9652], ["O", 0.1633, 0.8381, 0.6009], ["O", 0.4329, 0.5099, 0.807], ["O", 0.3593, 0.9895, 0.8996], ["O", 0.6585, 0.3351, 0.9114], ["Y", 0.151, 0.49, 0.6297], ["Y", 0.2342, 0.7562, 0.8743], ["O", 0.6268, 0.4021, 0.6525], ["O", 0.6669, 0.972, 0.9074], ["Ca", 0.4886, 0.7793, 0.6903], ["O", 0.6285, 0.4321, 0.7762], ["O", 0.7673, 0.5223, 0.857], ["O", 0.0107, 0.9941, 0.9651], ["O", 0.8489, 0.6814, 0.966], ["Y", 0.6187, 0.4004, 0.6982], ["Y", 0.4731, 0.8442, 0.9411], ["O", 0.9912, 0.4923, 0.9642], ["Ca", 0.8155, 0.294, 0.9393], ["O", 0.9682, 0.0367, 0.6566], ["O", 0.6108, 0.7613, 0.6488], ["O", 0.2575, 0.0801, 0.6538], ["Y", 0.9156, 0.1189, 0.8781], ["Y", 0.5478, 0.4165, 0.8825], ["Ca", 0.2877, 0.6495, 0.7455], ["O", 0.1237, 0.541, 0.855], ["O", 0.3635, 0.8711, 0.6601], ["O", 0.7997, 0.2131, 0.86], ["Y", 0.5103, 0.5235, 0.6436], ["Y", 0.1393, 0.0945, 0.6907], ["Y", 0.6729, 0.5248, 0.9431], ["O", 0.3291, 0.1785, 0.5984], ["O", 0.8012, 0.1925, 0.7595], ["O", 0.1021, 0.1714, 0.8507], ["Ca", 0.3031, 0.4226, 0.7015], ["O", 0.1972, 0.8352, 0.9656], ["O", 0.0557, 0.6037, 0.6509], ["O", 0.0403, 0.5454, 0.7442], ["O", 0.7801, 0.8434, 0.8471], ["O", 0.7289, 0.9339, 0.7082], ["O", 0.3506, 0.2581, 0.9077], ["O", 0.547, 0.5633, 0.6904], ["O", 0.3282, 0.6602, 0.9665], ["Ca", 0.0309, 0.3103, 0.7462], ["O", 0.3857, 0.229, 0.7068], ["O", 0.3333, 0.6866, 0.9089], ["O", 0.9833, 0.4804, 0.5978], ["O", 0.2782, 0.3929, 0.65], ["Ca", 0.7879, 0.7614, 0.6924], ["O", 0.2723, 0.433, 0.7477], ["Y", 0.8373, 0.1533, 0.6803], ["Ca", 0.0403, 0.8189, 0.9377], ["Ca", 0.2519, 0.4276, 0.8438], ["Y", 0.6585, 0.9735, 0.749], ["O", 0.9369, 0.8218, 0.7781], ["Ca", 0.3948, 0.3678, 0.7717], ["Y", 0.5577, 0.7388, 0.8241], ["O", 0.8287, 0.6742, 0.5983], ["O", 0.3254, 0.1678, 0.9659], ["O", 0.6791, 0.8752, 0.5964], ["O", 0.9936, 0.0138, 0.5972], ["O", 0.6639, 0.0759, 0.6471], ["O", 0.5053, 0.0254, 0.9653], ["Ca", 0.824, 0.9632, 0.9395], ["Ca", 0.1653, 0.1885, 0.9388], ["O", 0.7922, 0.6032, 0.7244], ["Y", 0.8282, 0.8554, 0.6271], ["Y", 0.9124, 0.4385, 0.874], ["O", 0.4582, 0.8321, 0.8517], ["O", 0.2648, 0.6049, 0.7003]]}, "structure_after_r2scan": {"lattice_angstrom": [[9.228, 5.328, 0.0], [-9.228, 5.328, 0.0], [0.0, 0.0, 48.579]], "sites_fractional": [["Si", 0.9978, 0.5007, 0.5648], ["Si", 0.1654, 0.8344, 0.5679], ["Si", 0.0023, 0.003, 0.564], ["Si", 0.1651, 0.3325, 0.564], ["Si", 0.3321, 0.6659, 0.5663], ["Si", 0.335, 0.1697, 0.5652], ["Si", 0.5009, 0.5015, 0.5661], ["Si", 0.6653, 0.8368, 0.5636], ["Si", 0.4974, 0.0005, 0.5642], ["Si", 0.6704, 0.3361, 0.5656], ["Si", 0.8315, 0.6693, 0.5649], ["Si", 0.8334, 0.1662, 0.5531], ["C", 0.166, 0.6674, 0.553], ["C", 0.3312, 0.0004, 0.5523], ["C", 0.1678, 0.1684, 0.5513], ["C", 0.3325, 0.5002, 0.5523], ["C", 0.4972, 0.8333, 0.5517], ["C", 0.5031, 0.335, 0.5523], ["C", 0.6657, 0.6693, 0.5517], ["C", 0.8347, 0.9997, 0.5499], ["C", 0.6659, 0.1675, 0.5507], ["C", 0.8333, 0.5024, 0.5518], ["C", 0.0004, 0.8349, 0.5523], ["C", 0.0002, 0.3356, 0.5503], ["Si", 0.1666, 0.6676, 0.5134], ["Si", 0.3318, 0.999, 0.5132], ["Si", 0.1678, 0.1669, 0.5125], ["Si", 0.3338, 0.5001, 0.5131], ["Si", 0.498, 0.8319, 0.5127], ["Si", 0.5009, 0.3342, 0.5132], ["Si", 0.6658, 0.6664, 0.5128], ["Si", 0.8337, 0.9985, 0.5108], ["Si", 0.6652, 0.1669, 0.5112], ["Si", 0.8331, 0.5012, 0.5128], ["Si", 0.001, 0.8335, 0.5131], ["Si", 0.0013, 0.3351, 0.511], ["C", 0.1667, 0.5, 0.4994], ["C", 0.3333, 0.8333, 0.4994], ["C", 0.1667, 1.0, 0.4994], ["C", 0.3333, 0.3333, 0.4994], ["C", 0.5, 0.6667, 0.4994], ["C", 0.5, 0.1667, 0.4994], ["C", 0.6667, 0.5, 0.4994], ["C", 0.8333, 0.8333, 0.4994], ["C", 0.6667, 1.0, 0.4994], ["C", 0.8333, 0.3333, 0.4994], ["C", 0.0, 0.6667, 0.4994], ["C", 0.0, 0.1667, 0.4994], ["Si", 0.1667, 0.5, 0.4605], ["Si", 0.3333, 0.8333, 0.4605], ["Si", 0.1667, 1.0, 0.4605], ["Si", 0.3333, 0.3333, 0.4605], ["Si", 0.5, 0.6667, 0.4605], ["Si", 0.5, 0.1667, 0.4605], ["Si", 0.6667, 0.5, 0.4605], ["Si", 0.8333, 0.8333, 0.4605], ["Si", 0.6667, 1.0, 0.4605], ["Si", 0.8333, 0.3333, 0.4605], ["Si", 0.0, 0.6667, 0.4605], ["Si", 0.0, 0.1667, 0.4605], ["C", 0.1667, 0.6667, 0.4475], ["C", 0.3333, 0.0, 0.4475], ["C", 0.1667, 0.1667, 0.4475], ["C", 0.3333, 0.5, 0.4475], ["C", 0.5, 0.8333, 0.4475], ["C", 0.5, 0.3333, 0.4475], ["C", 0.6667, 0.6667, 0.4475], ["C", 0.8333, 0.0, 0.4475], ["C", 0.6667, 0.1667, 0.4475], ["C", 0.8333, 0.5, 0.4475], ["C", 0.0, 0.8333, 0.4475], ["C", 0.0, 0.3333, 0.4475], ["Si", 0.1667, 0.6667, 0.4086], ["Si", 0.3333, 0.0, 0.4086], ["Si", 0.1667, 0.1667, 0.4086], ["Si", 0.3333, 0.5, 0.4086], ["Si", 0.5, 0.8333, 0.4086], ["Si", 0.5, 0.3333, 0.4086], ["Si", 0.6667, 0.6667, 0.4086], ["Si", 0.8333, 0.0, 0.4086], ["Si", 0.6667, 0.1667, 0.4086], ["Si", 0.8333, 0.5, 0.4086], ["Si", 0.0, 0.8333, 0.4086], ["Si", 0.0, 0.3333, 0.4086], ["C", 1.0, 0.5, 0.3958], ["C", 0.1667, 0.8333, 0.3958], ["C", 0.0, 0.0, 0.3958], ["C", 0.1667, 0.3333, 0.3958], ["C", 0.3333, 0.6667, 0.3958], ["C", 0.3333, 0.1667, 0.3958], ["C", 0.5, 0.5, 0.3958], ["C", 0.6667, 0.8333, 0.3958], ["C", 0.5, 1.0, 0.3958], ["C", 0.6667, 0.3333, 0.3958], ["C", 0.8333, 0.6667, 0.3958], ["C", 0.8333, 0.1667, 0.3958], ["Si", 1.0, 0.5, 0.3568], ["Si", 0.1667, 0.8333, 0.3568], ["Si", 0.0, 0.0, 0.3568], ["Si", 0.1667, 0.3333, 0.3568], ["Si", 0.3333, 0.6667, 0.3568], ["Si", 0.3333, 0.1667, 0.3568], ["Si", 0.5, 0.5, 0.3568], ["Si", 0.6667, 0.8333, 0.3568], ["Si", 0.5, 1.0, 0.3568], ["Si", 0.6667, 0.3333, 0.3568], ["Si", 0.8333, 0.6667, 0.3568], ["Si", 0.8333, 0.1667, 0.3568], ["C", 0.1667, 0.6667, 0.3438], ["C", 0.3333, 0.0, 0.3438], ["C", 0.1667, 0.1667, 0.3438], ["C", 0.3333, 0.5, 0.3438], ["C", 0.5, 0.8333, 0.3438], ["C", 0.5, 0.3333, 0.3438], ["C", 0.6667, 0.6667, 0.3438], ["C", 0.8333, 0.0, 0.3438], ["C", 0.6667, 0.1667, 0.3438], ["C", 0.8333, 0.5, 0.3438], ["C", 0.0, 0.8333, 0.3438], ["C", 0.0, 0.3333, 0.3438], ["H", 0.1667, 0.6667, 0.3218], ["H", 0.3333, 0.0, 0.3218], ["H", 0.1667, 0.1667, 0.3218], ["H", 0.3333, 0.5, 0.3218], ["H", 0.5, 0.8333, 0.3218], ["H", 0.5, 0.3333, 0.3218], ["H", 0.6667, 0.6667, 0.3218], ["H", 0.8333, 0.0, 0.3218], ["H", 0.6667, 0.1667, 0.3218], ["H", 0.8333, 0.5, 0.3218], ["H", 0.0, 0.8333, 0.3218], ["H", 0.0, 0.3333, 0.3218], ["Si", 0.9983, 0.4978, 0.999], ["Si", 0.1732, 0.8331, 0.999], ["Si", 0.003, 0.9968, 0.9993], ["Si", 0.1661, 0.3347, 0.9993], ["Si", 0.3307, 0.6635, 0.0004], ["Si", 0.3325, 0.1659, 1.0], ["Si", 0.4971, 0.4975, 0.9998], ["Si", 0.6615, 0.8285, 0.9994], ["Si", 0.5006, 0.0019, 0.0001], ["Si", 0.6642, 0.3299, 0.0006], ["Si", 0.8363, 0.6685, 0.0004], ["Si", 0.8336, 0.1606, 0.9998], ["C", 0.1648, 0.6634, 0.0127], ["C", 0.3349, 0.001, 0.013], ["C", 0.166, 0.1671, 0.0122], ["C", 0.3326, 0.4989, 0.013], ["C", 0.4977, 0.8326, 0.0125], ["C", 0.4988, 0.3319, 0.0131], ["C", 0.6662, 0.665, 0.0124], ["C", 0.8328, 0.994, 0.0123], ["C", 0.6682, 0.1653, 0.0129], ["C", 0.8325, 0.4987, 0.0123], ["C", 0.0041, 0.8325, 0.0126], ["C", 0.9986, 0.3315, 0.0124], ["Si", 0.1659, 0.6658, 0.0515], ["Si", 0.3336, 0.0001, 0.0517], ["Si", 0.1664, 0.1668, 0.0514], ["Si", 0.333, 0.4995, 0.0517], ["Si", 0.4995, 0.8333, 0.0516], ["Si", 0.4996, 0.333, 0.0517], ["Si", 0.6666, 0.6665, 0.0515], ["Si", 0.8333, 0.9985, 0.0514], ["Si", 0.6668, 0.1664, 0.0517], ["Si", 0.8334, 0.4997, 0.0515], ["Si", 0.001, 0.8333, 0.0515], ["Si", 0.9998, 0.3332, 0.0514], ["C", 0.1667, 0.5, 0.0647], ["C", 0.3333, 0.8333, 0.0647], ["C", 0.1667, 1.0, 0.0647], ["C", 0.3333, 0.3333, 0.0647], ["C", 0.5, 0.6667, 0.0647], ["C", 0.5, 0.1667, 0.0647], ["C", 0.6667, 0.5, 0.0647], ["C", 0.8333, 0.8333, 0.0647], ["C", 0.6667, 1.0, 0.0647], ["C", 0.8333, 0.3333, 0.0647], ["C", 0.0, 0.6667, 0.0647], ["C", 0.0, 0.1667, 0.0647], ["Si", 0.1667, 0.5, 0.1037], ["Si", 0.3333, 0.8333, 0.1037], ["Si", 0.1667, 1.0, 0.1037], ["Si", 0.3333, 0.3333, 0.1037], ["Si", 0.5, 0.6667, 0.1037], ["Si", 0.5, 0.1667, 0.1037], ["Si", 0.6667, 0.5, 0.1037], ["Si", 0.8333, 0.8333, 0.1037], ["Si", 0.6667, 1.0, 0.1037], ["Si", 0.8333, 0.3333, 0.1037], ["Si", 0.0, 0.6667, 0.1037], ["Si", 0.0, 0.1667, 0.1037], ["C", 0.1667, 0.6667, 0.1166], ["C", 0.3333, 0.0, 0.1166], ["C", 0.1667, 0.1667, 0.1166], ["C", 0.3333, 0.5, 0.1166], ["C", 0.5, 0.8333, 0.1166], ["C", 0.5, 0.3333, 0.1166], ["C", 0.6667, 0.6667, 0.1166], ["C", 0.8333, 0.0, 0.1166], ["C", 0.6667, 0.1667, 0.1166], ["C", 0.8333, 0.5, 0.1166], ["C", 0.0, 0.8333, 0.1166], ["C", 0.0, 0.3333, 0.1166], ["Si", 0.1667, 0.6667, 0.1555], ["Si", 0.3333, 0.0, 0.1555], ["Si", 0.1667, 0.1667, 0.1555], ["Si", 0.3333, 0.5, 0.1555], ["Si", 0.5, 0.8333, 0.1555], ["Si", 0.5, 0.3333, 0.1555], ["Si", 0.6667, 0.6667, 0.1555], ["Si", 0.8333, 0.0, 0.1555], ["Si", 0.6667, 0.1667, 0.1555], ["Si", 0.8333, 0.5, 0.1555], ["Si", 0.0, 0.8333, 0.1555], ["Si", 0.0, 0.3333, 0.1555], ["C", 1.0, 0.5, 0.1683], ["C", 0.1667, 0.8333, 0.1683], ["C", 0.0, 0.0, 0.1683], ["C", 0.1667, 0.3333, 0.1683], ["C", 0.3333, 0.6667, 0.1683], ["C", 0.3333, 0.1667, 0.1683], ["C", 0.5, 0.5, 0.1683], ["C", 0.6667, 0.8333, 0.1683], ["C", 0.5, 1.0, 0.1683], ["C", 0.6667, 0.3333, 0.1683], ["C", 0.8333, 0.6667, 0.1683], ["C", 0.8333, 0.1667, 0.1683], ["Si", 1.0, 0.5, 0.2073], ["Si", 0.1667, 0.8333, 0.2073], ["Si", 0.0, 0.0, 0.2073], ["Si", 0.1667, 0.3333, 0.2073], ["Si", 0.3333, 0.6667, 0.2073], ["Si", 0.3333, 0.1667, 0.2073], ["Si", 0.5, 0.5, 0.2073], ["Si", 0.6667, 0.8333, 0.2073], ["Si", 0.5, 1.0, 0.2073], ["Si", 0.6667, 0.3333, 0.2073], ["Si", 0.8333, 0.6667, 0.2073], ["Si", 0.8333, 0.1667, 0.2073], ["C", 0.1667, 0.6667, 0.2203], ["C", 0.3333, 0.0, 0.2203], ["C", 0.1667, 0.1667, 0.2203], ["C", 0.3333, 0.5, 0.2203], ["C", 0.5, 0.8333, 0.2203], ["C", 0.5, 0.3333, 0.2203], ["C", 0.6667, 0.6667, 0.2203], ["C", 0.8333, 0.0, 0.2203], ["C", 0.6667, 0.1667, 0.2203], ["C", 0.8333, 0.5, 0.2203], ["C", 0.0, 0.8333, 0.2203], ["C", 0.0, 0.3333, 0.2203], ["H", 0.1667, 0.6667, 0.2423], ["H", 0.3333, 0.0, 0.2423], ["H", 0.1667, 0.1667, 0.2423], ["H", 0.3333, 0.5, 0.2423], ["H", 0.5, 0.8333, 0.2423], ["H", 0.5, 0.3333, 0.2423], ["H", 0.6667, 0.6667, 0.2423], ["H", 0.8333, 0.0, 0.2423], ["H", 0.6667, 0.1667, 0.2423], ["H", 0.8333, 0.5, 0.2423], ["H", 0.0, 0.8333, 0.2423], ["H", 0.0, 0.3333, 0.2423], ["O", 0.6578, 0.3244, 0.9665], ["O", 0.4855, 0.5211, 0.8599], ["O", 0.7729, 0.2936, 0.7022], ["Ca", 0.0284, 0.4819, 0.6927], ["Y", 0.5114, 0.8605, 0.6264], ["Y", 0.1557, 0.8294, 0.6473], ["O", 0.8903, 0.7196, 0.6526], ["O", 0.114, 0.8389, 0.8545], ["Ca", 0.559, 0.7107, 0.8876], ["Ca", 0.4937, 0.1685, 0.6289], ["Y", 0.8483, 0.5237, 0.6289], ["O", 0.9626, 0.3106, 0.649], ["O", 0.167, 0.3456, 0.9654], ["O", 0.1251, 0.8816, 0.7028], ["O", 0.5054, 0.5046, 0.5991], ["O", 0.4591, 0.1971, 0.8529], ["O", 0.9989, 0.2918, 0.9079], ["O", 0.3343, 0.6671, 0.6003], ["O", 0.6216, 0.7781, 0.78], ["Ca", 0.3763, 0.9878, 0.7016], ["Ca", 0.7264, 0.6444, 0.7664], ["O", 0.7014, 0.6173, 0.9039], ["O", 0.688, 0.3252, 0.599], ["Ca", 0.7944, 0.3629, 0.75], ["Ca", 0.9981, 0.9004, 0.8192], ["Ca", 0.8212, 0.2035, 0.6136], ["O", 0.5121, 0.0177, 0.5973], ["O", 0.496, 0.4945, 0.9662], ["O", 0.0175, 0.9689, 0.9042], ["O", 0.832, 0.1463, 0.9665], ["O", 0.0226, 0.6198, 0.899], ["Y", 0.1655, 0.5052, 0.9372], ["Ca", 0.5737, 0.039, 0.871], ["Y", 0.4594, 0.1406, 0.9353], ["Ca", 0.6006, 0.3799, 0.821], ["O", 0.1395, 0.3236, 0.5972], ["O", 0.0571, 0.2242, 0.7047], ["O", 0.4494, 0.8732, 0.7308], ["Y", 0.1662, 0.1734, 0.6263], ["Y", 0.8886, 0.7027, 0.8747], ["Ca", 0.0249, 0.7271, 0.7401], ["Y", 0.2418, 0.058, 0.875], ["O", 0.6437, 0.8221, 0.9654], ["O", 0.1618, 0.8338, 0.6014], ["O", 0.4444, 0.4696, 0.8069], ["O", 0.3697, 0.9606, 0.9016], ["O", 0.6566, 0.3069, 0.912], ["Y", 0.1591, 0.4884, 0.6292], ["Y", 0.2418, 0.7226, 0.8736], ["O", 0.6329, 0.3944, 0.6524], ["O", 0.6728, 0.9436, 0.906], ["Ca", 0.4918, 0.766, 0.6899], ["O", 0.6365, 0.4003, 0.775], ["O", 0.7739, 0.4827, 0.8561], ["O", 0.0121, 0.9919, 0.9655], ["O", 0.8412, 0.6725, 0.9662], ["Y", 0.6229, 0.3881, 0.6978], ["Y", 0.4753, 0.834, 0.9395], ["O", 0.9957, 0.4924, 0.9646], ["Ca", 0.8246, 0.2989, 0.9398], ["O", 0.974, 0.0293, 0.6569], ["O", 0.6131, 0.7507, 0.6491], ["O", 0.2647, 0.0761, 0.6539], ["Y", 0.9229, 0.0871, 0.8782], ["Y", 0.5556, 0.3845, 0.8818], ["Ca", 0.2885, 0.631, 0.7445], ["O", 0.1365, 0.5068, 0.8543], ["O", 0.372, 0.8643, 0.6603], ["O", 0.8068, 0.1793, 0.8595], ["Y", 0.5152, 0.5143, 0.6433], ["Y", 0.1456, 0.0836, 0.6906], ["Y", 0.6667, 0.51, 0.9437], ["O", 0.3325, 0.1758, 0.5986], ["O", 0.8091, 0.1657, 0.7599], ["O", 0.1092, 0.1353, 0.8503], ["Ca", 0.3092, 0.4094, 0.7012], ["O", 0.1925, 0.8366, 0.9659], ["O", 0.0611, 0.5979, 0.6513], ["O", 0.0408, 0.5167, 0.7423], ["O", 0.7896, 0.8012, 0.8452], ["O", 0.733, 0.9171, 0.7084], ["O", 0.3547, 0.2348, 0.9071], ["O", 0.5495, 0.5497, 0.6904], ["O", 0.3263, 0.6596, 0.9664], ["Ca", 0.0393, 0.2916, 0.7471], ["O", 0.3898, 0.2192, 0.7085], ["O", 0.3411, 0.6612, 0.9089], ["O", 0.9876, 0.477, 0.5982], ["O", 0.2831, 0.3863, 0.65], ["Ca", 0.7868, 0.7454, 0.692], ["O", 0.2801, 0.419, 0.7479], ["Y", 0.84, 0.134, 0.6802], ["Ca", 0.032, 0.8046, 0.9381], ["Ca", 0.2607, 0.39, 0.8428], ["Y", 0.6631, 0.9479, 0.7495], ["O", 0.954, 0.7941, 0.7777], ["Ca", 0.4059, 0.3454, 0.7687], ["Y", 0.5657, 0.7019, 0.8243], ["O", 0.8279, 0.6698, 0.5985], ["O", 0.3313, 0.1666, 0.9662], ["O", 0.6812, 0.8669, 0.5965], ["O", 0.9934, 0.0117, 0.5975], ["O", 0.6796, 0.064, 0.646], ["O", 0.5046, 0.0106, 0.9657], ["Ca", 0.8288, 0.9711, 0.9412], ["Ca", 0.1723, 0.1823, 0.9387], ["O", 0.7939, 0.5854, 0.7237], ["Y", 0.8313, 0.8491, 0.6269], ["Y", 0.9252, 0.4033, 0.8728], ["O", 0.4683, 0.7994, 0.8516], ["O", 0.2694, 0.5898, 0.6995]]}, "definitions": "The barrier for holes is the channel's valence edge less the insulator's, and that for electrons is the insulator's conduction edge less the channel's. By our own rule, the glass's valence edge passes over one filled level for every 20 anions, which in oxides usually puts it 0.2 to 0.7 eV under the highest, and with nitrogen can put it further. Its conduction edge passes over up to as many empty levels that are spread over fewer than ten atoms.", "run_times": ["r²SCAN and HSE06 on the channel's crystal (8 atoms): 8 s on 16 vCPUs (Intel Xeon).", "melt, quench and vibrations of the glass with PET-MAD, 6 runs (108 atoms): 1,524 to 2,472 s each on 4 vCPUs (AMD EPYC).", "r²SCAN relaxation of the glass in the DFT code, 6 runs (108 atoms): 68 to 1,044 s each on 16 vCPUs (AMD EPYC, Intel Xeon).", "levels of the glass in the DFT code, once with HSE06 and twice with dielectric-dependent PBE0, 6 runs (108 atoms): 237 to 652 s each on 16 vCPUs (AMD EPYC, Intel Xeon).", "melt and quench of the insulator on the channel with PET-MAD, 10 runs (279 atoms): 643 to 1,444 s each on 16 vCPUs (AMD EPYC, Intel Xeon).", "r²SCAN relaxation of the stack in the DFT code, 10 runs (375 atoms): 232 to 498 s each on 16 vCPUs (AMD EPYC, Intel Xeon)."]}